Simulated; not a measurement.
{"formula": "OsSe2", "space_group": "Pa-3", "property": "relaxed structure and ground state", "method": {"name": "rev-vdW-DF2", "program": "VASP 6.6.1", "in_general": "The crystal is relaxed with density functional theory in VASP, a plane-wave PAW code, using rev-vdW-DF2, a nonlocal van der Waals functional, with spin. DFT starts from a learned potential's guess (PET-MAD or PET-OMat) where that lies near the starting structure, and from the starting structure too where the guess goes far. A few collinear magnetic orders are tried wherever a moment survives, and the relaxation keeps the starting symmetry unless such an order lowers it. All this is at 0 K, for perfectly ordered crystals, without zero-point energy, spin–orbit coupling or a Hubbard U. VASP gives the energies, forces and stresses, and our own optimiser moves the atoms and the cell, with the stress corrected for the finite cutoff."}, "values": {"volume_Å3_per_atom": 17.95, "density_g_per_cm3": 10.74, "formation_energy_eV_per_atom": -0.193, "band_gap_eV": 0.0, "magnetic_order": "none"}, "structure": {"cell": {"a": 5.995}, "sites": [["Os", "4a", 0, 0, 0], ["Se", "8c", 0.3771, 0.3771, 0.3771]], "relaxed_in": "rev-vdW-DF2", "starting_structure": "a measured one from the Crystallography Open Database", "before_relaxation": {"space_group": "Pa-3", "cell": {"a": 5.946}, "sites": [["Os", "4a", 0, 0, 0], ["Se", "8c", 0.382, 0.382, 0.382]]}}, "measured": ["Measured at an unlisted temperature: a = 5.946 Å (Stassen and Heyding, Canadian Journal of Chemistry, 1968; COD 9012407). The relaxed volume is 2.5% larger. In the measured cell, the relaxed fractional coordinates put every atom within 0.05 Å of its measured place. One Se atom's nearest Se in the measured crystal lies at 2.43 Å, and in the relaxed one those two lie 2.55 Å apart. Either the calculation or the measurement may be at fault, since published coordinates are often much less sure than the cell."], "notes_on_the_results": {"notes": ["Relaxed OsSe₂: space group Pa-3, 12 atoms in the primitive cell, 17.95 Å³ per atom, 10.74 g/cm³", "Neighbours: Os has 6 Se at 2.49 Å [OsSe₆ octahedron, angles 85 to 95°]. Se has 3 Os at 2.49 Å and 1 Se at 2.55 Å.", "Formation energy: −0.193 eV per atom, from hcp Os (space group P6_3/mmc) and trigonal Se (space group P3_121).", "Magnetism: no moments. No lower state came from starting with parallel spins.", "Band gap (rev-vdW-DF2): none, as the valence and conduction bands overlap, by at least 0.25 eV. The density of states at the Fermi level, averaged over about 0.1 eV, is 0.05 per eV per atom."]}, "run_times": {"this_calculation": ["VASP, rev-vdW-DF2 single point, 4 runs (12 atoms): from 24 s (108 k-points, light settings) to 57 s (108 k-points, spin-polarised, light settings) on 16 vCPUs, summing to 2.7 min.", "The learned potential PET-OMat, finite-difference Hessian to precondition DFT's relaxation (12 atoms): 13 s on 4 vCPUs (AMD EPYC).", "VASP, rev-vdW-DF2 relaxation (12 atoms, 5×5×5 k-mesh, 3 steps): 83 s on 16 vCPUs (Intel Xeon).", "VASP, rev-vdW-DF2 single point with band energies (12 atoms, 250 k-points, bands at 130 k-points): 2.3 min on 16 vCPUs (AMD EPYC).", "Together these used 1.7 vCPU-hours."]}}